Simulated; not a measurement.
{"formula": "Sr3MgSi2O8", "space_group": "C2/c", "property": "phonon spectrum", "method": {"name": "harmonic phonons by finite displacements in r²SCAN", "program": "The DFT code for the forces and phonopy 4.13 for the interpolation, with our own scripts for the force constants and sums", "known_error": "In our tests of r²SCAN on insulators without moments, the highest optical frequency at Γ, without any longitudinal shift, was typically 1.3% from the measured one (91 crystals) and the entropy at 298 K 1.2% (62), with nine in ten within about 6 and 4%, but one soft polar mode was 30% too low."}, "notes": ["The force constants are from frozen waves at 6 distinct wavevectors, on a superlattice that is at least 10 Å across.", "The LO–TO splitting is from Born charges and ε∞ found by perturbation theory with r²SCAN.", "The sums over the modes are given whether or not the crystal survives to each temperature, and leave out anharmonicity and thermal expansion.", "An instability between the calculated wavevectors could be missed, as could a weak one to a uniform strain.", "The Debye temperature is that of a Debye spectrum with the same mean frequency, and can lie far from the usual one, which rests on the sound waves.", "The dispersion's lines are in the reciprocal axes of the conventional cell, and run from Γ up to the wave that doubles the primitive cell. A point with * is interpolated, which is least sure for the lowest branches, and can make a real mode imaginary. At ζ = 0 the longitudinal modes have their shift for that direction.", "Wavevectors q are in the reciprocal axes of the conventional cell.", "The remaining notes are on the crystal's structure and ground state.", "The gap in r²SCAN is typically 20 to 30% too narrow, by our tests."], "structure": {"cell": {"a": 9.446, "b": 5.458, "c": 13.887, "beta": 90.84}, "sites": [["Sr", "4e", 0, 0.0552, 0.25], ["Sr", "8f", 0.1728, 0.4836, 0.5875], ["Mg", "4a", 0, 0, 0], ["Si", "8f", 0.1603, 0.4885, 0.8652], ["O", "8f", 0.0766, 0.2919, 0.4231], ["O", "8f", 0.0758, 0.233, 0.8867], ["O", "8f", 0.1712, 0.4278, 0.2549], ["O", "8f", 0.1837, 0.0308, 0.0817]], "relaxed_in": "r²SCAN", "starting_structure": "a calculated one from the Materials Project"}, "values": {"has_imaginary_modes": false, "highest_frequency_cm-1": 1073, "optical_frequencies_at_gamma_cm-1": [61, 67, 70, 72, 89, 93, 96, 114, 120, 121, 121, 125, 138, 140, 140, 141, 145, 146, 148, 155, 159, 162, 170, 177, 180, 186, 186, 194, 196, 196, 197, 210, 210, 219, 225, 248, 257, 287, 301, 307, 316, 344, 348, 365, 368, 378, 379, 381, 382, 392, 398, 405, 408, 498, 499, 502, 504, 507, 509, 517, 520, 525, 526, 551, 560, 856, 856, 868, 869, 871, 874, 874, 878, 891, 893, 899, 909, 1001, 1008, 1010, 1073], "frequencies_at_zone_boundary_cm-1": {"q = (1, 0, 0)": [32, 41, 88, 97, 98, 105, 108, 109, 109, 111, 114, 116, 125, 131, 132, 140, 148, 151, 151, 167, 178, 182, 182, 184, 195, 204, 210, 212, 218, 218, 227, 229, 230, 239, 247, 258, 264, 267, 269, 277, 280, 282, 293, 296, 324, 328, 348, 350, 361, 373, 374, 391, 395, 396, 399, 427, 481, 501, 506, 510, 511, 519, 529, 531, 532, 535, 552, 556, 857, 859, 864, 864, 864, 868, 876, 881, 916, 925, 955, 981, 990, 995, 1006, 1010], "q = (1, 0, 1/2)": [38, 38, 98, 98, 104, 104, 108, 108, 109, 109, 117, 117, 124, 124, 136, 136, 146, 146, 166, 166, 175, 175, 188, 188, 195, 195, 198, 198, 224, 224, 226, 226, 236, 236, 253, 253, 267, 267, 271, 271, 286, 286, 295, 295, 326, 326, 350, 350, 366, 366, 379, 379, 396, 396, 415, 415, 490, 490, 512, 512, 515, 515, 529, 529, 533, 533, 552, 552, 858, 858, 864, 864, 866, 866, 878, 878, 920, 920, 967, 967, 999, 999, 1005, 1005], "q = (0, 0, 1/2)": [39, 39, 42, 42, 76, 76, 85, 85, 96, 96, 111, 111, 118, 118, 125, 125, 141, 141, 147, 147, 148, 148, 151, 151, 163, 163, 176, 176, 190, 190, 193, 193, 203, 203, 219, 219, 234, 234, 252, 252, 295, 295, 319, 319, 348, 348, 370, 370, 382, 382, 384, 384, 402, 402, 414, 414, 498, 498, 504, 504, 512, 512, 523, 523, 534, 534, 557, 557, 856, 856, 869, 869, 872, 872, 878, 878, 892, 892, 908, 908, 1009, 1009, 1073, 1073], "q = (1/2, 1/2, 0)": [58, 63, 81, 84, 90, 99, 104, 113, 114, 116, 117, 120, 125, 127, 137, 138, 142, 142, 161, 168, 170, 174, 176, 180, 188, 197, 199, 210, 214, 226, 228, 230, 242, 244, 245, 246, 256, 257, 264, 275, 278, 287, 297, 305, 328, 331, 345, 347, 349, 357, 371, 384, 394, 401, 418, 436, 485, 499, 506, 508, 509, 520, 523, 529, 532, 544, 549, 556, 853, 856, 861, 863, 865, 879, 882, 899, 900, 919, 936, 978, 995, 1000, 1009, 1020], "q = (1/2, 1/2, 1/2)": [61, 63, 86, 89, 94, 101, 105, 112, 113, 114, 117, 119, 123, 129, 136, 138, 140, 147, 163, 165, 166, 174, 176, 177, 183, 185, 207, 211, 218, 224, 227, 233, 237, 241, 247, 250, 254, 257, 264, 270, 286, 286, 300, 303, 329, 332, 346, 349, 349, 351, 377, 381, 393, 399, 420, 435, 488, 497, 504, 506, 517, 518, 524, 529, 532, 544, 550, 552, 854, 856, 861, 863, 865, 879, 883, 899, 900, 918, 938, 976, 1000, 1002, 1004, 1020]}, "dispersion_cm-1": {"(ζ, 0, 0)": {"ζ = 0": [0, 0, 0, 61, 67, 72, 72, 93, 97, 98, 114, 120, 121, 125, 126, 138, 140, 141, 145, 146, 148, 149, 155, 159, 170, 177, 179, 186, 186, 191, 194, 196, 197, 208, 210, 219, 225, 232, 248, 257, 287, 301, 313, 316, 348, 359, 365, 371, 378, 379, 382, 392, 398, 405, 408, 425, 498, 502, 504, 504, 509, 516, 517, 520, 526, 537, 551, 560, 856, 856, 869, 869, 871, 874, 878, 880, 891, 893, 909, 970, 1002, 1008, 1009, 1074], "ζ = 1/2*": [47, 48, 69, 70, 80, 90, 93, 97, 108, 116, 117, 123, 126, 131, 137, 142, 143, 144, 152, 168, 169, 171, 176, 177, 182, 191, 197, 200, 202, 202, 203, 207, 211, 221, 227, 230, 241, 242, 255, 258, 272, 276, 311, 314, 340, 355, 359, 362, 377, 379, 384, 386, 397, 397, 405, 414, 492, 500, 502, 509, 515, 518, 525, 526, 526, 538, 551, 553, 856, 860, 864, 865, 867, 872, 880, 883, 902, 909, 933, 976, 997, 1001, 1002, 1045], "ζ = 1": [32, 41, 88, 97, 98, 105, 108, 109, 109, 111, 114, 116, 125, 131, 132, 140, 148, 151, 151, 167, 178, 182, 182, 184, 195, 204, 210, 212, 218, 218, 227, 229, 230, 239, 247, 258, 264, 267, 269, 277, 280, 282, 293, 296, 324, 328, 348, 350, 361, 373, 374, 391, 395, 396, 399, 427, 481, 501, 506, 510, 511, 519, 529, 531, 532, 535, 552, 556, 857, 859, 864, 864, 864, 868, 876, 881, 916, 925, 955, 981, 990, 995, 1006, 1010]}, "(0, ζ, 0)": {"ζ = 0": [0, 0, 0, 61, 67, 70, 72, 89, 93, 97, 114, 120, 121, 121, 131, 138, 140, 140, 141, 145, 148, 154, 155, 159, 162, 170, 180, 180, 186, 193, 196, 196, 197, 208, 210, 219, 224, 238, 248, 257, 287, 301, 307, 340, 344, 354, 368, 377, 378, 381, 382, 392, 392, 398, 405, 428, 498, 499, 504, 507, 509, 512, 517, 525, 526, 535, 551, 564, 856, 856, 868, 871, 872, 874, 874, 891, 892, 893, 899, 960, 1001, 1008, 1024, 1074], "ζ = 1/2*": [54, 60, 82, 82, 98, 100, 102, 109, 109, 113, 123, 124, 126, 134, 139, 145, 145, 158, 161, 173, 177, 183, 186, 194, 198, 205, 205, 213, 214, 217, 220, 223, 229, 233, 236, 244, 246, 251, 259, 265, 269, 271, 300, 300, 322, 334, 352, 356, 367, 371, 380, 382, 393, 405, 413, 419, 489, 498, 501, 507, 513, 515, 521, 530, 540, 545, 547, 553, 855, 860, 861, 863, 872, 876, 888, 889, 905, 911, 951, 966, 994, 1000, 1015, 1016], "ζ = 1": [32, 41, 88, 97, 98, 105, 108, 109, 109, 111, 114, 116, 125, 131, 132, 140, 148, 151, 151, 167, 178, 182, 182, 184, 195, 204, 210, 212, 218, 218, 227, 229, 230, 239, 247, 258, 264, 267, 269, 277, 280, 282, 293, 296, 324, 328, 348, 350, 361, 373, 374, 391, 395, 396, 399, 427, 481, 501, 506, 510, 511, 519, 529, 531, 532, 535, 552, 556, 857, 859, 864, 864, 864, 868, 876, 881, 916, 925, 955, 981, 990, 995, 1006, 1010]}, "(0, 0, ζ)": {"ζ = 0": [0, 0, 0, 61, 67, 71, 72, 93, 93, 97, 114, 120, 121, 125, 127, 138, 140, 141, 141, 145, 146, 148, 155, 159, 162, 170, 177, 180, 186, 186, 194, 196, 197, 197, 210, 219, 225, 247, 248, 263, 287, 301, 316, 320, 348, 348, 365, 377, 378, 379, 382, 389, 398, 405, 408, 419, 498, 500, 502, 504, 509, 517, 520, 523, 526, 545, 551, 560, 856, 856, 869, 869, 871, 874, 878, 878, 891, 893, 907, 909, 1008, 1009, 1073, 1074], "ζ = 1/4*": [20, 21, 45, 56, 60, 68, 77, 92, 96, 102, 115, 117, 120, 123, 126, 128, 139, 142, 143, 144, 146, 150, 153, 157, 162, 166, 176, 178, 187, 188, 194, 195, 199, 206, 210, 220, 226, 244, 249, 259, 290, 299, 317, 320, 348, 348, 367, 374, 380, 381, 382, 387, 399, 404, 410, 417, 498, 499, 503, 504, 509, 515, 521, 523, 528, 541, 554, 559, 856, 856, 869, 869, 871, 873, 878, 878, 891, 892, 907, 909, 1009, 1009, 1073, 1073], "ζ = 1/2": [39, 39, 42, 42, 76, 76, 85, 85, 96, 96, 111, 111, 118, 118, 125, 125, 141, 141, 147, 147, 148, 148, 151, 151, 163, 163, 176, 176, 190, 190, 193, 193, 203, 203, 219, 219, 234, 234, 252, 252, 295, 295, 319, 319, 348, 348, 370, 370, 382, 382, 384, 384, 402, 402, 414, 414, 498, 498, 504, 504, 512, 512, 523, 523, 534, 534, 557, 557, 856, 856, 869, 869, 872, 872, 878, 878, 892, 892, 908, 908, 1009, 1009, 1073, 1073]}}, "density_of_states": {"bin_width_cm-1": 100, "percent_of_modes": [7, 25, 19, 13, 5, 12, 0, 0, 10, 5, 3]}, "mean_frequency_cm-1": 395, "mean_frequency_by_element_cm-1": {"Sr": 135, "Mg": 327, "Si": 597, "O": 451}, "debye_temperature_of_the_mean_frequency_K": 758, "widest_gap_cm-1": 289, "branch_groups": [{"branches": 56, "range_cm-1": [0, 436], "kinetic_energy_percent": {"O": 51, "Sr": 32, "Mg": 10}}, {"branches": 12, "range_cm-1": [481, 564], "kinetic_energy_percent": {"O": 70, "Si": 26}}, {"branches": 12, "range_cm-1": [853, 981], "kinetic_energy_percent": {"O": 73, "Si": 27}}, {"branches": 4, "range_cm-1": [990, 1073], "kinetic_energy_percent": {"O": 57, "Si": 43}}], "zero_point_energy_meV_per_atom": 73.5, "vibrational_free_energy_meV_per_atom": {"50 K": 73, "100 K": 72, "200 K": 62, "298 K": 44, "600 K": -43, "1000 K": -213}, "vibrational_entropy_J_per_K_mol_atoms": {"50 K": 1.5, "100 K": 5.5, "200 K": 13.6, "298 K": 20.2, "600 K": 34.6, "1000 K": 46.5}, "isochoric_heat_capacity_J_per_K_mol_atoms": {"50 K": 3.3, "100 K": 8.5, "200 K": 14.8, "298 K": 18.3, "600 K": 22.5, "1000 K": 24.0}, "isochoric_specific_heat_at_298_K_J_per_g_K": 0.542, "mean_on_site_force_constant_N_per_m": {"Sr": 117, "Mg": 166, "Si": 753, "O": 266}, "rms_displacement_along_one_axis_at_298_K_Å": {"Sr": 0.091, "Mg": 0.074, "Si": 0.064, "O": 0.097}, "rms_displacement_along_one_axis_at_0_K_Å": {"Sr": 0.042, "Mg": 0.049, "Si": 0.04, "O": 0.06}, "rms_displacement_by_axis_at_298_K_Å": {"Sr": {"a": 0.105, "b": 0.084, "c": 0.082}, "Mg": {"a": 0.069, "b": 0.073, "c": 0.078}, "Si": {"a": 0.065, "b": 0.063, "c": 0.062}, "O": {"a": 0.104, "b": 0.094, "c": 0.093}}}, "measured": ["Measured on Sr3MgSi2O8 (P21/c): standard entropy 75.84 cal/(mol K) (298 K).", "Measured on Sr3MgSi2O8 (P21/c): standard entropy 75.84 cal/(mol K), or 22.67 J/(K·mol of atoms) (298 K)."], "ground_state": {"method": "r²SCAN", "program": "dft", "energy_above_hull_meV_per_atom": 0, "magnetic_order": "none"}, "notes_on_the_results": {"notes": ["The optical frequencies at Γ are without the shift of the longitudinal modes, which takes none above the highest.", "The zone's boundary is listed only where a wave doubles the cell. The softest mode there has 80% of its kinetic energy on Sr and 17% on O. Sr moves furthest."]}, "run_times": {"this_property": ["r²SCAN single point, 199 runs: from 12 s (28 atoms, 64 k-points) to 50 s (56 atoms, 32 k-points) on 16 vCPUs, summing to 83 min.", "r²SCAN DFPT permittivity and Born charges with their ground state (28 atoms, 32 k-points, further k-points of its own for the field's response): 25 s on 16 vCPUs (AMD EPYC).", "phonopy, phonon spectrum and thermal properties from given force constants (28 atoms): 23 s on 4 vCPUs (Intel Xeon).", "phonopy, phonon density of states from given force constants (28 atoms): 7 s on 4 vCPUs (Intel Xeon).", "phonopy, phonon dispersion from given force constants (28 atoms): 2 s on 4 vCPUs (Intel Xeon).", "Together these used 22 vCPU-hours."]}}